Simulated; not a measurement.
{"formula": "Zr5Al3C", "space_group": "P6_3/mcm", "property": "phonon-limited electrical resistivity", "method": {"name": "Harmonic phonons and their coupling to the electrons by linear response in r²SCAN, without spin–orbit coupling, and then the Boltzmann equation, whose result our own script scales to the converged plasma energy", "program": "dft", "known_error": "In our tests it gave 0.35 to 1.6 times the measured resistivities of 37 compounds, and typically 0.85 times."}, "notes": ["The mesh of phonons stands for a supercell 17 Å wide. The electrons' smearing of 0.4 eV, with which the phonons were calculated, can hide a weak charge-density wave. For the sums over the Fermi surface, the phonons and their coupling were interpolated onto a much denser mesh.", "The resistivity that is given without an axis is the inverse of the conductivity's mean over directions, the mean free path is a mean too, and the plasma energy a root mean square.", "In our tests on 20 superconductors, λ in r²SCAN was typically 1.5 times the value inferred from experiment."], "caution": "Some of these results are doubtful; see the notes after them.", "values": {"resistivity_300K_microohm_cm": 100, "resistivity_by_axis_300K_microohm_cm": {"a": 270, "c": 46}, "resistivity_rise_300K_percent_per_K": 0.35, "resistivity_77K_microohm_cm": 21, "resistivity_of_8nm_wire_along_best_of_three_axes_300K_microohm_cm": 52, "current_weighted_mean_free_path_300K_nm": 1.9, "drude_lifetime_300K_fs": 3.9, "electronic_thermal_conductivity_by_wiedemann_franz_300K_W_per_m_K": 7.1, "plasma_energy_eV": 3.5, "plasma_energy_by_axis_eV": {"a": 2.0, "c": 5.3}, "root_mean_square_fermi_speed_1e6_m_per_s": 0.36, "states_of_both_spins_at_fermi_level_per_eV_per_atom": 0.69, "electron_phonon_coupling_lambda": 1.2, "transport_electron_phonon_coupling": 1.36, "phonon_energy_below_which_half_of_the_transport_coupling_lies_meV": 6.3, "phonon_energy_below_which_half_of_the_resistivity_at_77K_lies_meV": 4.7}, "structure": {"cell": {"a": 8.317, "c": 5.628}, "sites": [["Zr", "4d", "1/3", "2/3", 0], ["Zr", "6g", 0.223, 0, 0.25], ["Al", "6g", 0.5992, 0, 0.25], ["C", "2b", 0, 0, 0]], "relaxed_in": "r²SCAN", "starting_structure": "a calculated one from the Materials Project"}, "ground_state": {"method": "r²SCAN", "program": "dft", "energy_above_hull_meV_per_atom": 61, "magnetic_order": "none"}, "notes_on_the_results": {"notes": ["In μΩ cm, the resistivity is 1207 times the transport coupling, λ_tr, over the square of the plasma energy in eV, times 0.97 for how fully 300 K excites the phonons, and times 0.79 for the rest: the current favours the states that scatter least, and the bands change within kT of the Fermi level. The rise with temperature and the value at 77 K are by Ziman's formula, which at 77 K lay 10 to 80% above the full Boltzmann equation in our tests.", "The mean free path is so short that a real crystal's resistivity would begin to saturate, below the value given. The wire is a square one along c, the best of three directions at right angles, whose walls scatter every electron diffusely. Wires in other directions may differ: in our two tests on cubic metals, they gave up to 7% more in NiAl, and about twice as much in ReO₃.", "The mean free path isn't scaled to the converged plasma energy, and its convergence with the mesh for the Fermi surface wasn't checked. With an eighth of the points on the mesh for the Fermi surface, the resistivity comes out 3% lower, and changes by up to 5% along single directions, and the wire's differs by 8%. That is usually mostly the coarser mesh's own error, and no error bar. The full mesh's density of states is within 3% of the converged one. There were 2 runs, in which the phonons' mesh, the k-points and the Fermi surface's mesh stood for supercells of the following widths. At 11, 34 and 90 Å, the softest phonons depended much on their interpolation, and λ was 1.23. The run at 17, 33 and 100 Å gave this result. Correcting the interpolated phonons on a finer mesh of k-points moves λ by 24%, so it is rougher than usual."]}, "run_times": {"this_property": ["r²SCAN single point, 2 runs (18 atoms): 10 s (36 k-points) and 20 s (324 k-points) on 4 vCPUs (AMD EPYC).", "r²SCAN relaxation (18 atoms, 175 k-points, 5 steps): 11 s on 16 vCPUs (AMD EPYC).", "r²SCAN DFPT electron–phonon coupling with its ground state, Boltzmann resistivity and Eliashberg equations, 2 runs (18 atoms): 6.4 h (6×6×6 k-mesh, 2×2×2 q-mesh, 16×16×16 fine k- and q-mesh) and 10 h (96 k-points, 12-point q-mesh, 2,592-point fine k- and q-mesh) on 60 vCPUs (Intel Xeon).", "Together these used 986 vCPU-hours."]}}